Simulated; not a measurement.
{"formula": "La4CoPt", "space_group": "C2/c", "property": "electric field gradients and quadrupole couplings", "method": {"name": "r²SCAN", "program": "dft", "known_error": "These runs use's own PAW data, which differ from the ground state's."}, "notes": ["The gradients are for atoms at rest. Vzz is the tensor's principal value of largest size. A coupling is the size of eQVzz/h, for the isotope's tabulated quadrupole moment Q (Stone, IAEA, INDC(NDS)-0833, 2021). A site's number counts its element's sites in the structure's order.", "Spin–orbit coupling is left out, which can move the gradients at and beside Pt. In our tests it moved some heavy elements' by next to nothing, and Bi's in Bi₂Se₃ by over half.", "We haven't compared a gradient at Pt with measurement, so the known error doesn't cover it.", "The remaining notes are on the crystal's structure and ground state.", "r²SCAN puts the magnetic metals Cr, Fe and Co too low in energy beside many of their compounds, so one that has been made can seem unstable, most of all where that element is among its competing phases."], "caution": "Some of these results are doubtful; see the notes after them.", "values": {"sites": {"La1": {"Vzz_1e21_V_per_m2": 8.94, "asymmetry": 0.51, "isotope": "139La", "quadrupole_coupling_size_MHz": 44.5, "highest_NQR_line_MHz": 9.29}, "La2": {"Vzz_1e21_V_per_m2": 8.41, "asymmetry": 0.73, "isotope": "139La", "quadrupole_coupling_size_MHz": 41.9, "highest_NQR_line_MHz": 8.47}, "Co": {"Vzz_1e21_V_per_m2": -12.9, "asymmetry": 0.3, "isotope": "59Co", "quadrupole_coupling_size_MHz": 131, "highest_NQR_line_MHz": 27.8}, "Pt": {"Vzz_1e21_V_per_m2": 4.25, "asymmetry": 0.08, "Vzz_axis": "at 33° to its shortest bond (to La)"}}}, "structure": {"cell": {"a": 9.111, "b": 14.015, "c": 7.168, "beta": 128.79}, "sites": [["La", "8f", 0.1752, 0.2394, 0.183], ["La", "8f", 0.2424, 0.0072, 0.7963], ["Co", "4e", 0, 0.1174, 0.25], ["Pt", "4e", 0, 0.626, 0.25]], "relaxed_in": "r²SCAN", "starting_structure": "a calculated one from the Alexandria database"}, "ground_state": {"method": "r²SCAN", "program": "dft", "energy_above_hull_meV_per_atom": 72, "magnetic_order": "none"}, "notes_on_the_results": {"notes": ["By Löwdin's projections in the DFT code, Pt's d orbitals hold 8.93 electrons, and dxy + dx²−y² − (dxz + dyz)/2 − dz² is +0.02, with z along the axis of Vzz. These counts move charge from anions to cations, so they compare only between sites with like neighbours, and to about 0.03 electron. A positive imbalance makes Vzz more positive, but uneven p orbitals, which aren't counted, often outweigh it.", "The gradient at Pt is what is left of large parts that cancel.", "At La1, La2 and Co, a coarser mesh of k-points may change the gradient by up to a quarter, or by 0.04 × 10²¹ V/m² where it is small.", "The remaining notes are on the crystal's structure and ground state.", "The crystal's relaxation moved far from the starting structure."]}, "run_times": {"this_property": ["r²SCAN single point with electric field gradients (12 atoms, 576 k-points): 47 s on 16 vCPUs (Intel Xeon).", "r²SCAN single point with electric field gradients on a coarser k-mesh as a check (12 atoms, 288 k-points): 2.1 min on 4 vCPUs (Intel Xeon).", "r²SCAN single point (12 atoms, 288 k-points): 37 s on 16 vCPUs (Intel Xeon).", "Together these used 31 vCPU-minutes."]}}